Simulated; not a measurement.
{"formula": "Y3In5S12", "space_group": "P2_1/m", "property": "surface energy and band edges", "of": {"face": "(0 0 1)", "termination": "S, with InS at 0.48 Å beneath it as cut"}, "method": {"name": "r²SCAN on a slab, with HSE06 for the band edges that are marked so", "program": "dft", "known_error": "In our tests on ten faces, ionisation energies were on average 0.4 eV off in HSE06 and 0.8 in r²SCAN, and up to 1.1 and 1.7 too low (MgO), and seven faces' affinities 0.3 and 0.4 eV off on average, and up to 0.9 and 1.2; the surface energy is untested."}, "notes": ["The band edges are the crystal's own, and leave out the face's states in the gap.", "The cut breaks 4.7 In–S (2.46 Å) bonds per nm², for the two new faces together.", "The slab is bare and stoichiometric. A learned potential (PET-OMat) chose its cut and starting positions, from which r²SCAN relaxed it, with its middle held. A reconstruction may have been missed.", "The remaining notes are on the crystal's structure and ground state.", "The gap in r²SCAN is typically 20 to 30% too narrow, by our tests."], "structure": {"cell": {"a": 10.954, "b": 3.889, "c": 21.321, "beta": 96.06}, "sites": [["Y", "2e", 0.0294, 0.25, 0.4119], ["Y", "2e", 0.7131, 0.25, 0.7149], ["Y", "2e", 0.9149, 0.25, 0.2352], ["In", "2e", 0.2396, 0.25, 0.9413], ["In", "2e", 0.3507, 0.25, 0.6666], ["In", "2e", 0.5446, 0.25, 0.1745], ["In", "2e", 0.6509, 0.25, 0.527], ["In", "2e", 0.8339, 0.25, 0.8859], ["S", "2e", 0.0602, 0.25, 0.8591], ["S", "2e", 0.1347, 0.25, 0.038], ["S", "2e", 0.1647, 0.25, 0.2106], ["S", "2e", 0.2785, 0.25, 0.3875], ["S", "2e", 0.2918, 0.25, 0.7827], ["S", "2e", 0.4215, 0.25, 0.5526], ["S", "2e", 0.4866, 0.25, 0.2903], ["S", "2e", 0.6073, 0.25, 0.8424], ["S", "2e", 0.6206, 0.25, 0.0623], ["S", "2e", 0.7989, 0.25, 0.3491], ["S", "2e", 0.8759, 0.25, 0.5087], ["S", "2e", 0.9633, 0.25, 0.6842]], "relaxed_in": "r²SCAN", "starting_structure": "a calculated one from the Materials Cloud three-dimensional crystals database, as copied in the data set Massive Atomic Diversity", "slab": {"atoms": 80, "thickness_A": 42.4, "surface_cell": {"a": 3.89, "b": 10.95, "gamma": 90.0}}}, "values": {"surface_energy_J_per_m2": 0.49, "ionisation_energy_eV": 6.73, "electron_affinity_eV": 4.76, "ionisation_energy_hse06_eV": 7.07, "electron_affinity_hse06_eV": 4.64, "gap_at_face_eV": 1.57, "filled_surface_states_above_valence_top_eV": 0.4, "tensile_surface_stress_averaged_over_directions_N_per_m": -0.3, "outer_atoms_move_out_from_slab_middle_A": {"S": 0.38}}, "ground_state": {"method": "r²SCAN", "program": "dft", "energy_above_hull_meV_per_atom": 11, "magnetic_order": "none"}, "notes_on_the_results": {"notes": ["Relaxing forms new In–S bonds of 2.58 Å in place of severed ones."]}, "run_times": {"this_property": ["The learned potential PET-OMat, first guess at the structure, which DFT may not use (40 atoms): 12 s on 4 vCPUs (AMD EPYC).", "The learned potential PET-OMat, screening and relaxations of candidate slabs, 4 runs: from 2.0 min (at most 128 atoms, 1 face) to 15 min (at most 128 atoms, 14 faces) on 16 vCPUs (AMD EPYC), summing to 28 min.", "r²SCAN relaxation in a fixed cell, 8 runs (cell with vacuum): from 19 s (40 atoms, 5 k-points, 7 steps) to 2.1 min (80 atoms, 12 k-points, 9 steps) on 16 vCPUs (AMD EPYC), summing to 8.4 min.", "r²SCAN single point, 13 runs: from 12 s (40 atoms, 18 k-points) to 70 s (80 atoms, 16 k-points, cell with vacuum) on 16 vCPUs (AMD EPYC), summing to 6.7 min.", "r²SCAN single point with band energies, 5 runs: from 12 s (40 atoms, 18 k-points, bands at 1 k-point) to 2.3 min (120 atoms, 6 k-points, bands at 15 k-points, cell with vacuum) on 16 vCPUs (AMD EPYC), summing to 7.7 min.", "r²SCAN single point with band energies (40 atoms, 10 k-points, bands at 1 k-point): 24 s on 4 vCPUs (AMD EPYC).", "HSE06 single point with band energies (40 atoms, 10 k-points, bands at 4 k-points): 46 s on 32 vCPUs (AMD EPYC).", "HSE06 single point, 2 runs (cell with vacuum): 1.9 min (40 atoms, 8 k-points) and 4.9 min (80 atoms, 4 k-points) on 16 vCPUs (AMD EPYC).", "Together these used 16 vCPU-hours.", "These runs were for 4 cuts of its faces together."]}}